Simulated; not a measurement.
{"step": "RuH(PF3)4* → Ru(PF3)4* + H*", "face": "RuAl(110)", "about": "Part of a network of reactions for the thermal atomic layer deposition of RuAl on itself. The slab was cut from the crystal at rev-vdW-DF2's lattice (a = 2.993 Å), and is 6.3 Å thick, with its lowest 50% of atoms held and Al and Ru outermost. In rev-vdW-DF2 its surface energy is 42% above that of the lowest face that was tried, (100), at chemical potentials midway between those of the film's equilibria with its two neighbouring solids. In rev-vdW-DF2's tests of this slab with Cl, CO and an adatom, a finer k-mesh than the energies' moved an energy of adsorption by up to 0.007 eV (0.4%), a wider cell (where the site was the same) by 0.01 eV (0.6%), and more held layers by 0.05 eV (2.7%), where the percentages are of those energies' mean size. The clean slab has no moment in rev-vdW-DF2, but r²SCAN+rVV10 has a magnetic state that is 1 meV an atom lower, which isn't used.", "method": "Plane-wave PAW DFT in our DFT code. rev-vdW-DF2 made the structures and vibrations, from starts that learned potentials proposed, and r²SCAN+rVV10, optB88-vdW and RPBE are single points on those structures. optB88-vdW is close kin to rev-vdW-DF2, so their agreement shows little, and RPBE has no dispersion, so it binds large fragments too weakly. A star marks what is adsorbed. Each fragment is alone in its cell on a clean face, where a film that grows is crowded and rough. Energies are electronic, with no zero-point energy unless they say so. The slab is Al56Ru56, with its lowest 56 atoms held, in a cell of 1.77 nm² by 25 Å, with a dipole correction. Its k-mesh is 2×2 shifted for structures and 3×3 shifted for energies, which are extrapolated from a Gaussian smearing of 0.2 eV. Each energy had a search for lower electronic states. rev-vdW-DF2's also tested for a magnet, and the other methods have spin only where it found one. Wavenumbers are with the slab held still, so by the reduced mass the stretch of a bond to one of its atoms is too low, by up to about half where that atom is much the lighter. Reactants and products are each at their lowest found, and apart, from runs that aren't among those timed here. Atoms count as bonded within 1.22 times the sum of their covalent radii plus 0.1 Å, and hollows of different stacking aren't told apart.", "search": "The learned potential PET-MAD began 18 scans and 40 guesses with the bonds half made, and refined the lowest, which it also tried at 24 other places. Another learned potential climbed from 32 copies of the lowest tops. DFT tried 1 of the lowest paths, and a lower one may exist. Moves between sites and conformers are taken to be faster than the step. One calculator jumped between all these structures, which is the likely cause of any warning on its trajectory's energy.", "known_errors": ["Against 15 barriers of small molecules on Ru, Rh, Ir and NiAl, derived from measurements (three are those of functionals that match molecular beams, one of them RPBE), the mean absolute error was 0.41 eV (46% of the mean size) in rev-vdW-DF2, 0.50 (55%) in r²SCAN+rVV10, 0.35 (39%) in optB88-vdW and 0.16 (18%) in RPBE. On average rev-vdW-DF2 put the 7 from the gas 0.56 eV (77%) too low, the 5 splittings on the surface 0.29 eV (31%) too low and the 3 recombinations 0.28 eV (22%) too high. In rev-vdW-DF2, 29 differences between them of over 0.2 eV (0.87 on average) were 58% off, and 86% had the right sign. So rev-vdW-DF2 missed our pass mark (0.2 eV and 25%, with differences under 50% off and 85% right in sign). RPBE met it. Trends between faces are barely tested. No measured case had a halogen, a precursor or a large ligand, or was on Mo or a silicide.", "In all 26 whole reactions that were checked against tabulated enthalpies (of metal halides, carbonyls and RuO₄), all four methods put the way from the gaseous precursor to the film too far uphill, by a mean 1.6 to 1.9 eV a molecule (47% to 57% of the mean size). Their spread doesn't show this error, and how it's shared among the steps is unknown.", "A random 162 steps were searched again on PET-MAD alone, about three times as hard and from another seed. In rev-vdW-DF2 its top was over 0.1 eV lower (about 14% of a typical barrier) in 24, and that much higher in 11. Only 10 of the lower ones were converged saddles that lead to the products, and those were at most 0.5 eV lower.", "As a test of the program alone, VASP made r²SCAN+rVV10 single points on the same structures for 1099 steps of smaller fragments without spin. Its barriers differed from our DFT code's by a mean 0.004 eV (0.6% of their mean size), and by at most 0.03."], "outcome": "The top is a saddle that was converged on DFT's forces, with a negative curvature along its mode. DFT relaxations from its two sides gave the structures before and after it. Those could stop at 0.05 eV/Å, so either may be a shelf and no true minimum.", "top_above_the_reactants_eV": {"rev-vdW-DF2": 0.23, "r²SCAN+rVV10": 0.24, "optB88-vdW": 0.22, "RPBE": 0.23, "range": "0.02 eV, 9% of their mean size (0.02 eV without RPBE)"}, "reaction_energy_eV": {"rev-vdW-DF2": -0.45, "r²SCAN+rVV10": -0.46, "optB88-vdW": -0.43, "RPBE": -0.47, "range": "0.04 eV, 9% of their mean size (0.03 eV without RPBE)", "signs": "agree"}, "rates": {"about": "By transition-state theory, at kT/h over the highest in free energy of the top and the two sides, with no tunnelling, diffusion or count of equivalent paths. Where two fragments meet, a constant is per site, and is to be multiplied by both coverages. The adsorbate's atoms vibrate harmonically on a rigid slab, with imaginary modes and those under 50 cm⁻¹ raised to that, which understates the entropy of what is loosely bound.", "°C": [200, 300, 400], "forward": {"rev-vdW-DF2_zero_point_change_to_the_top_eV": -0.02, "rev-vdW-DF2_prefactor_over_the_top_at_300_°C_per_s": "7.4e+12", "log10_rate_constant_per_s": {"rev-vdW-DF2": [10.6, 11.0, 11.3], "r²SCAN+rVV10": [10.5, 10.9, 11.3], "optB88-vdW": [10.6, 11.0, 11.3], "RPBE": [10.6, 11.0, 11.3], "range": [0.1, 0.1, 0.0], "range_without_RPBE": [0.1, 0.1, 0.0]}}, "backward": {"rev-vdW-DF2_zero_point_change_to_the_top_eV": -0.01, "rev-vdW-DF2_prefactor_over_the_top_at_300_°C_per_s": "7.6e+12", "log10_rate_constant_per_s": {"rev-vdW-DF2": [5.7, 6.9, 7.9], "r²SCAN+rVV10": [5.5, 6.8, 7.7], "optB88-vdW": [5.9, 7.2, 8.0], "RPBE": [5.4, 6.8, 7.7], "range": [0.5, 0.4, 0.3], "range_without_RPBE": [0.4, 0.4, 0.3]}}}, "in_rev-vdW-DF2": {"apart": {"RuH(PF3)4*": "Ru to 1 Al and 2 Ru; F to 1 Ru (×2); P to 1 Ru (×2); H to 1 Al and 2 Ru", "Ru(PF3)4*": "Ru to 1 Al and 2 Ru; P to 1 Ru (×2); F to 1 Ru (×2)", "H*": "H to 2 Ru"}, "along_the_path": {"before": {"eV_against_the_top_on_the_structures_mesh": -0.23, "parting_Ru1–H18_Å": 1.98, "bonded": "Ru to 1 Al and 2 Ru; F to 1 Ru (×2); P to 1 Ru (×2); H to 1 Al and 2 Ru"}, "top": {"eV_against_the_top_on_the_structures_mesh": 0.0, "parting_Ru1–H18_Å": 2.43, "bonded": "Ru to 1 Al and 2 Ru; F to 1 Ru (×2); P to 1 Ru (×2); H to 1 Al and 1 Ru"}, "after": {"eV_against_the_top_on_the_structures_mesh": -0.04, "parting_Ru1–H18_Å": 2.96, "bonded": "Ru to 1 Al and 2 Ru; F to 1 Ru (×2); P to 1 Ru (×2); H to 1 Al and 1 Ru"}}, "at_the_top": {"bonds_to_the_slab_Å": {"Ru1–Ru(s)": [2.75, 2.79], "Ru1–Al(s)": [2.77], "F6–Ru(s)": [2.21], "P7–Ru(s)": [2.27], "P11–Ru(s)": [2.3], "F13–Ru(s)": [2.21], "H18–Ru(s)": [1.67], "H18–Al(s)": [1.91]}, "own_bonds_Å": {"Ru1–P3": 2.22, "F2–P3": 1.57, "P3–F4": 1.57, "P3–F5": 1.57, "Ru1–P7": 2.48, "F6–P7": 1.79, "P7–F8": 1.61, "P7–F9": 1.61, "Ru1–P11": 2.45, "F10–P11": 1.6, "P11–F12": 1.6, "P11–F13": 1.79, "Ru1–P15": 2.15, "F14–P15": 1.6, "P15–F16": 1.6, "P15–F17": 1.58}, "bader_charge_e": -1.25, "bader_charges_e": {"Ru1": -0.14, "F2": -0.78, "P3": 2.45, "F4": -0.78, "F5": -0.78, "F6": -0.75, "P7": 1.93, "F8": -0.8, "F9": -0.8, "F10": -0.8, "P11": 1.96, "F12": -0.8, "F13": -0.74, "F14": -0.81, "P15": 2.34, "F16": -0.81, "F17": -0.79}, "work_function_eV": {"clean": 4.91, "with_it": 5.42}, "d_band_centre_of_the_bonded_atoms_when_clean_eV": -0.83, "largest_move_of_a_slab_atom_Å": 0.34, "wavenumbers_cm-1": "284i 27 38 57 64 67 79 84 87 93 95 97 111 127 156 162 189 192 194 198 200 206 212 222 244 247 285 317 329 333 355 357 365 371 375 381 384 393 489 501 504 513 728 739 748 755 766 780 810 848 849 869 927 1663", "structure_Å": "Ru1 0.00 0.00 2.40; F2 0.80 0.95 5.47; P3 -0.38 0.54 4.52; F4 -1.33 1.76 4.79; F5 -1.05 -0.50 5.49; F6 2.83 3.18 2.15; P7 1.62 1.88 2.35; F8 0.93 2.87 3.42; F9 2.76 1.18 3.25; F10 -1.85 -2.41 3.24; P11 -2.19 -1.09 2.40; F12 -2.96 -0.18 3.47; F13 -3.79 -1.86 2.16; F14 2.78 -1.68 2.68; P15 1.24 -1.60 3.11; F16 0.89 -3.11 2.75; F17 1.49 -1.84 4.65; H18 -1.90 1.04 1.31; Al(s) 0.78 -1.10 -0.02; Ru(s) 0.90 1.51 0.23; Ru(s) -1.74 -0.27 0.30; Ru(s) 3.25 3.22 -0.02; Ru(s) -4.10 -1.99 -0.02; Al(s) -1.62 2.37 -0.03"}}, "notes": ["Whatever has over nine atoms other than H is in a wider cell than the rest. Each energy is taken against its own cell's clean slab."], "run_times": ["a search for a fragment's poses with the learned potential PET-MAD (130 atoms): 2,125 s on 16 vCPUs (Intel Xeon).", "a search for a step's saddles with the learned potential PET-MAD (130 atoms): 1,726 s on 16 vCPUs (AMD EPYC).", "rev-vdW-DF2 search for a saddle and its ends in our DFT code, with the learned potential PET-MAD choosing the steps (130 atoms): 478 s on 16 vCPUs (AMD EPYC).", "rev-vdW-DF2 relaxation of a slab in our DFT code (112 atoms): 59 s on 16 vCPUs (Intel Xeon).", "rev-vdW-DF2 single point on a slab in our DFT code, with a search for lower electronic states, 3 runs (112 to 130 atoms): 43 to 1,091 s each on 16 vCPUs (AMD EPYC, Intel Xeon).", "r²SCAN+rVV10 single point on a slab in our DFT code, with a search for lower electronic states, 2 runs (112 to 130 atoms): 177 to 723 s each on 16 vCPUs (AMD EPYC, Intel Xeon).", "optB88-vdW single point on a slab in our DFT code, with a search for lower electronic states, 2 runs (112 to 130 atoms): 105 to 302 s each on 16 vCPUs (AMD EPYC, Intel Xeon).", "RPBE single point on a slab in our DFT code, with a search for lower electronic states, 2 runs (112 to 130 atoms): 69 to 127 s each on 16 vCPUs (AMD EPYC, Intel Xeon).", "searches for saddles and their ends with a learned potential, and not DFT (130 atoms): 18 s on one shared H100.", "rev-vdW-DF2 force constants of an adsorbate by finite differences in our DFT code, 3 runs (130 atoms): 789 to 1,153 s each on 16 vCPUs (AMD EPYC)."]}